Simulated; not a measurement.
{"formula": "SrLa2Rh4As4", "space_group": "Pmmm", "property": "plasma frequency and Fermi velocity", "method": {"name": "r²SCAN", "program": "The DFT code and BoltzTraP2 26.3.1", "known_error": "In our tests on 28 metals, its plasma frequencies missed the measured ones by 13% in the median and were mostly too high, most of all in the magnets Fe and FeSn, at 1.7 and 2.6 times the measured."}, "notes": ["BoltzTraP2 interpolated the bands from 432 irreducible k-points. The sums over the Fermi surface are at 300 K, without spin–orbit coupling. The plasma frequency is Drude's, unscreened. All electrons are taken to have one mean free path λ, which isn't calculated. Correlations that make electrons heavier are left out."], "values": {"plasma_frequency_eV": 2.57, "rms_fermi_velocity_1e5_m_per_s": 3.46, "resistivity_times_mean_free_path_1e-16_ohm_m2": 28.5, "lowest_plasma_frequency_eV": 1.82, "highest_plasma_frequency_eV": 3.28, "resistivity_times_mean_free_path_along_best_axis_1e-16_ohm_m2": 19.3, "resistivity_times_mean_free_path_along_worst_axis_1e-16_ohm_m2": 53.3}, "structure": {"cell": {"a": 4.197, "b": 4.226, "c": 12.718}, "sites": [["Sr", "1a", 0, 0, 0], ["La", "2r", 0, 0.5, 0.2977], ["Rh", "1c", 0, 0, 0.5], ["Rh", "1h", 0.5, 0.5, 0.5], ["Rh", "2s", 0.5, 0, 0.1961], ["As", "2s", 0.5, 0, 0.3851], ["As", "2t", 0.5, 0.5, 0.1055]], "relaxed_in": "r²SCAN", "starting_structure": "a calculated one, made by putting other elements into a structure from the Materials Project or the Crystallography Open Database and relaxing it with the learned potential PET-OMat"}, "ground_state": {"method": "r²SCAN", "program": "dft", "energy_above_hull_meV_per_atom": 30, "magnetic_order": "none"}, "notes_on_the_results": {"notes": ["The plasma frequency is 3.28 eV along b, 2.39 along a and 1.82 along c, with a root mean square of 2.57. On their own k-mesh, these sums have 0.43 states per eV and atom at the Fermi level.", "The resistivity times λ is 19.3 × 10⁻¹⁶ Ω m² along b, 28.8 along a and 53.3 along c, with a harmonic mean of 28.5."]}, "run_times": {"this_property": ["r²SCAN single point with band energies, 5 runs (11 atoms, 196 k-points): from 9 s (bands at 70 k-points) to 31 s (bands at 320 k-points) on 16 vCPUs (AMD EPYC), summing to 1.7 min.", "BoltzTraP2, band interpolation and Boltzmann transport, 3 runs (11 atoms, 6 bands): from 3 s (70 irreducible k-points) to 4 s (432 irreducible k-points) on 4 vCPUs (AMD EPYC), summing to 10 s.", "Together these used 27 vCPU-minutes."]}}